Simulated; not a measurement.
{"formula": "C14H12O8S", "space_group": "P-1", "property": "orbital make-up of the electronic states", "method": {"name": "r²SCAN+rVV10, with Löwdin's projections of the states", "program": "our DFT code", "known_error": "In our tests on 61 crystals, our DFT code and VASP agreed within 0.05 eV on a centre and 1 point on a share nine times in ten, but another choice of orbitals often changes a share by 10 to 60% of itself, and typically moves a centre by 0.1 eV, or by 0.3 for an early metal's d and 0.7 for a metal's p."}, "notes": ["Our DFT code projects the states on free atoms' orbitals, made orthogonal by Löwdin's method, and our own script averages over energy, so counts and shares are approximate.", "A shell's centre is the mean energy of the middle 80% of its filled states, over all its element's atoms, and its marks are the means around their 10% and 90% points. Its count includes its share of the bonds, so a formally empty shell has one too.", "What a shell has below the lowest energy that is counted, as in the 2s bands of N, O and F, is left out, so its count can be short.", "Energies are from the valence-band top, and states are counted down to −12 eV. A shell may have gaps between its marks, so its centre is a mean and needn't be a level. Weight in a distant band can pull a mark far out, and the centre too.", "The shares of the highest filled and the lowest empty state are means over any states that are degenerate with them. Those within 0.3 eV can differ, since a flatter band nearby can outweigh that state.", "The rest of the states lies in shells that aren't named, such as most elements' outer s, or in no orbital, as between the atoms.", "The remaining notes are on the crystal's structure and ground state.", "In a crystal of molecules, the gap in r²SCAN+rVV10 was typically 35 to 45% narrower than by G₀W₀ in our tests."], "values": {"filled_shells": {"C 2p": {"electrons_per_atom": 2.6, "centre_eV": -5.05, "lower_mark_eV": -9.5, "upper_mark_eV": -0.9}, "H 1s": {"electrons_per_atom": 0.7, "centre_eV": -5.39, "lower_mark_eV": -9.5, "upper_mark_eV": -2.1}, "O 2p": {"electrons_per_atom": 4.5, "centre_eV": -3.92, "lower_mark_eV": -8.5, "upper_mark_eV": -0.9}, "S 3p": {"electrons_per_atom": 2.1, "centre_eV": -5.48, "lower_mark_eV": -8.9, "upper_mark_eV": -1.4}}, "shares_within_0.3_eV_of_the_valence_band_top_percent": {"C 2p": 96, "O 2p": 3}, "shares_within_0.3_eV_of_the_conduction_band_bottom_percent": {"C 2p": 77, "O 2p": 17, "H 1s": 1, "the rest": 4}, "shares_of_the_highest_filled_state_percent": {"C 2p": 97, "O 2p": 2}, "shares_of_the_lowest_empty_state_percent": {"C 2p": 78, "O 2p": 16, "H 1s": 1, "the rest": 5}}, "structure": {"cell": {"a": 6.055, "b": 7.097, "c": 15.938, "alpha": 93.94, "beta": 96.92, "gamma": 109.7}, "sites": [["C", "2i", 0.003, 0.1683, 0.1548], ["C", "2i", 0.0097, 0.2577, 0.9881], ["C", "2i", 0.02, 0.3057, 0.8996], ["C", "2i", 0.1315, 0.8165, 0.296], ["C", "2i", 0.1539, 0.7382, 0.3829], ["C", "2i", 0.2062, 0.8204, 0.9817], ["C", "2i", 0.2092, 0.865, 0.8984], ["C", "2i", 0.2098, 0.694, 0.2311], ["C", "2i", 0.2191, 0.2489, 0.1254], ["C", "2i", 0.2229, 0.294, 0.0422], ["C", "2i", 0.4156, 0.7729, 0.412], ["C", "2i", 0.469, 0.726, 0.2612], ["C", "2i", 0.4783, 0.9564, 0.669], ["C", "2i", 0.4976, 0.6504, 0.3483], ["H", "2i", 0, 0.1317, 0.2196], ["H", "2i", 0.0469, 0.1847, 0.7248], ["H", "2i", 0.0832, 0.8123, 0.4297], ["H", "2i", 0.0999, 0.5354, 0.2259], ["H", "2i", 0.3701, 0.8442, 0.0235], ["H", "2i", 0.3758, 0.9258, 0.8743], ["H", "2i", 0.3191, 0.3349, 0.6306], ["H", "2i", 0.3841, 0.2753, 0.1673], ["H", "2i", 0.3899, 0.3557, 0.0185], ["H", "2i", 0.3736, 0.7969, 0.6647], ["H", "2i", 0.4485, 0.7374, 0.4765], ["H", "2i", 0.4566, 0.3432, 0.786], ["O", "2i", 0.0108, 0.5243, 0.3712], ["O", "2i", 0.1998, 0.3946, 0.8717], ["O", "2i", 0.1976, 0.7603, 0.1484], ["O", "2i", 0.2163, 0.375, 0.4791], ["O", "2i", 0.2846, 0.0232, 0.3054], ["O", "2i", 0.3591, 0.4368, 0.3395], ["O", "2i", 0.3953, 0.0612, 0.7281], ["O", "2i", 0.4483, 0.0182, 0.5879], ["S", "2i", 0.1301, 0.3526, 0.3887]], "relaxed_in": "r²SCAN+rVV10", "starting_structure": "a measured one from the Crystallography Open Database"}, "ground_state": {"method": "r²SCAN+rVV10", "program": "our DFT code", "energy_above_hull_meV_per_atom": 282, "magnetic_order": "none"}, "notes_on_the_results": {"notes": ["The remaining notes are on the crystal's structure and ground state.", "Its volume ends 6% smaller than in the measured structure from which it began. The calculation leaves out thermal and zero-point expansion."]}, "run_times": {"this_property": ["Our DFT code, r²SCAN+rVV10 single point with density of states (70 atoms, 60 k-points, 360-point k-mesh for the density of states): 2.5 min on 16 vCPUs (AMD EPYC)."]}}